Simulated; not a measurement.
{"formula": "Pb2O3", "space_group": "Cmcm", "property": "band gap", "method": {"name": "HSE06, without phonons or spin–orbit coupling, but for the values that name the coupling", "program": "dft", "known_error": "In our tests on 150 semiconductors to which it gave 1 to 4 eV, HSE06 missed the measured gap by 0.3 eV on average, and was up to about 1 eV too narrow in ionic ones."}, "notes": ["HSE06's band edges were sought on its k-mesh, at points where the ground state's bands lie at or near their edges, and where its own levels pointed to a narrower gap. So a place that symmetry doesn't fix is usually taken from those bands, and is only rough.", "The change that spin–orbit coupling makes to the gap is from HSE06 made self-consistent with it.", "Coordinates of k are in the reciprocal axes of the conventional cell."], "caution": "The crystal's structure or ground state is in some doubt; see the notes after the results.", "structure": {"cell": {"a": 3.341, "b": 11.045, "c": 8.15}, "sites": [["Pb", "4a", 0, 0, 0], ["Pb", "4c", 0, 0.2707, 0.25], ["O", "4c", 0, 0.9247, 0.25], ["O", "8f", 0, 0.3729, 0.5358]], "relaxed_in": "r²SCAN+rVV10", "starting_structure": "a calculated one from the Alexandria database"}, "values": {"band_gap_eV": 1.88, "gap_type": "indirect", "valence_top_at": "near k = (0.17, 0, 0)", "conduction_bottom_at": "zone-boundary point k = (0, 1, 0)", "least_direct_gap_eV": 2.04, "least_direct_gap_at": "zone-boundary point k = (0, 1, 0)", "band_gap_with_spin_orbit_eV": 1.86, "least_direct_gap_with_spin_orbit_eV": 2.02}, "ground_state": {"method": "r²SCAN+rVV10", "program": "dft", "energy_above_hull_meV_per_atom": 16, "band_gap_eV": 1.27, "band_gap_with_spin_orbit_eV": 1.25, "magnetic_order": "none"}, "notes_on_the_results": {"notes": ["The remaining notes are on the crystal's structure and ground state.", "The crystal lies 16 meV per atom above another structure of this formula, one from the Materials Project in space group P2_1/c."]}, "run_times": {"this_property": ["HSE06 single point with band energies, 2 runs (10 atoms): 6 s (24 k-points, bands at 1 k-point) and 25 s (108 k-points, bands at 4 k-points) on 16 vCPUs (AMD EPYC).", "HSE06+SOC single point with band energies (10 atoms, 24 k-points, bands at 1 k-point): 41 s on 16 vCPUs (AMD EPYC).", "Together these used 19 vCPU-minutes."]}}